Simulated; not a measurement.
{"material": "amorphous SiO₂/largely crystalline HfO₂ with an oxide layer of 75% Gd and 25% Sr", "family": "dipole layers between amorphous silica and largely crystalline hafnia", "design": {"dopant": "Sr", "codopant": "Gd", "share": 75}, "added_cations_1e14_per_cm2": {"Gd": 5.44, "Sr": 1.81}, "method": "Learned potentials made this structure. NEP89 quenched the two films, and PET-MAD relaxed them, and then, with every mass set to 25 u, melted the middle of the stack at 5000 K, held it at 3200 K for 4.5 ps, cooled it to 1400 K in 9 ps and then to 100 K, and relaxed it. r²SCAN in VASP at 420 eV (PAW, Γ point, dipole correction) then relaxed it for up to 12 steps, towards 0.12 eV/Å. Atoms tagged 0 stayed where the potentials put them, and those tagged 2 moved as one body. A threshold shift is the vacuum step of a blank, which is the same stack with a layer of HfO₂, less this stack's. The learned potential is poor for open 4f shells, so it melted Y in place of Gd, and only the DFT relaxation tells the two apart. There Gd is trivalent, with its 4f electrons held in the core, so their levels are left out of the gap. Our DFT code has no PAW file of Eu, Gd or Yb with 4f in the core, so VASP calculated these cells. The undoped ones are our DFT code's.", "check_against_measurements": "This method missed its check: for six elements, differences between mean shifts were 0.32 V off, where 0.25 was allowed and predicting no change gives 0.44. That supports a large change's direction, and not its size. The other quantities are unchecked. Measured with Gd alone, in other stacks: about −0.35 V from a cap of unknown dose, though +0.11 V without the gate's silicon overlayer (Caraveo-Frescas et al., Applied Physics Letters, 2012). Measured with Sr alone, in other stacks: the most negative of five caps of unknown dose (Kirsch et al., Applied Physics Letters, 2008), whose shifts were 0.25 to 0.6 V in size (Sivasubramani et al., VLSI Symposium 2007).", "limits": "There is no silicon channel, gate metal or fixed charge, and the layer was put at the interface by hand. The potentials have no explicit long-range electrostatics. PET-MAD's energies favour large dipoles more than r²SCAN's do, so it probably exaggerates differences between layers. The slab's free faces can set its gap. The melt's height is fixed by an assumed volume for each oxide, which the added thickness mostly repeats.", "note": "This is one small glass. Its step scatters from glass to glass by 0.6 to 1.2 V, depending on the layer, so only the mean of many is a prediction. A state's shares are of its weight inside VASP's PAW spheres, and another division would give other shares.", "zero_of_the_shifts": "The blank only adds HfO₂ to HfO₂, which should shift nothing, yet its vacuum step lies 0.26 ± 0.05 V from that of the stack with no layer, for an unknown cause. So the zero of these shifts is unsure by about that much, and those from the blank were mostly more negative than the measured ones.", "threshold_shift_of_all_cells_V": {"mean": -0.618, "standard_error": 0.074, "cells": 128, "mean_from_the_stack_with_no_layer": -0.353}, "r2SCAN": {"vacuum_step_hafnia_less_silica_eV": -0.991, "slab_gap_eV": 4.018, "highest_filled_state_shares": {"O": 0.93, "Si": 0.0, "Hf": 0.05, "Gd": 0.03, "Sr": 0.0}, "lowest_empty_state_shares": {"O": 0.17, "Si": 0.0, "Hf": 0.76, "Gd": 0.06, "Sr": 0.0}, "threshold_shift_V": -0.099, "largest_force_left_eV_per_angstrom": 0.554, "dopants": {"Gd": {"effective_coordination_number": 4.97, "oxygen_bond_angstrom": 2.25, "share_of_its_oxygens_on_Si": 0.58, "share_of_its_oxygens_on_Hf": 0.54}, "Sr": {"effective_coordination_number": 6.02, "oxygen_bond_angstrom": 2.564, "share_of_its_oxygens_on_Si": 0.46, "share_of_its_oxygens_on_Hf": 0.46}}, "Si_O_Si_bridges": 41, "oxygens_on_one_Si": 14, "O_O_bonds": 0}, "structure_from_the_learned_potentials": {"cell_angstrom": [10.5, 10.5, 29.0], "elements": "O O O Si O O Si Si O O O O O O Si O O Si Si O O O Si O O Si Si Si Si O O O Si Si O O O O O O O O O Si O Si O O O O O O Si Si Si O Si O Si O Si O O Si O Si Si O O O O O O O Hf Hf O O O Hf O O O Hf O Hf Hf O O O O Hf O Hf O O Hf O Hf O Hf O O Hf O Hf O O O O O O Hf O O O O Hf Hf Hf O O O O O Hf O Hf O O O Hf Hf Hf O O Hf O Hf O O O O O O O O Gd Sr Gd O Gd Gd Sr Gd O O O O O O Gd O", "tags": "0101010001001100011110011111000000101000011100110011001110000000111100112121111221111222211111112111122221221222211122112221111212112112212211211111111111111111111", "positions_angstrom": [[1.491, 1.993, 8.709], [2.469, 3.343, 15.376], [9.067, 2.102, 5.203], [5.16, 8.462, 11.81], [9.126, 8.83, 7.361], [3.207, 4.389, 12.9], [10.117, 4.784, 8.085], [3.852, 3.66, 6.372], [1.049, 8.034, 7.428], [5.11, 8.23, 10.214], [8.272, 7.332, 5.36], [5.706, 0.946, 7.93], [6.952, 2.122, 9.748], [0.4, 10.155, 8.605], [5.2, 6.271, 6.987], [8.322, 10.027, 5.166], [3.523, 3.583, 7.932], [0.814, 0.804, 9.632], [2.634, 4.664, 14.389], [8.005, 4.567, 11.85], [7.916, 0.868, 12.336], [2.605, 4.09, 5.46], [10.39, 8.672, 8.363], [10.03, 1.338, 10.367], [7.939, 6.755, 10.379], [5.739, 3.126, 10.318], [7.706, 10.081, 11.418], [7.897, 5.129, 10.362], [1.323, 4.971, 5.834], [8.034, 4.657, 5.557], [4.728, 7.453, 5.981], [4.507, 6.543, 8.434], [7.152, 0.854, 8.681], [3.943, 8.838, 6.277], [2.615, 7.979, 10.169], [4.949, 4.838, 6.282], [9.444, 4.683, 9.642], [9.481, 3.463, 7.381], [6.614, 1.457, 5.484], [8.233, 0.871, 7.462], [0.058, 4.29, 5.095], [7.468, 10.179, 9.786], [4.557, 2.138, 16.775], [3.912, 7.901, 9.126], [1.112, 4.947, 7.462], [1.286, 8.006, 5.815], [6.446, 4.568, 9.772], [2.015, 4.15, 10.089], [4.82, 10.1, 5.85], [6.773, 6.34, 7.248], [4.212, 2.595, 9.987], [8.784, 8.892, 11.681], [9.26, 3.594, 5.764], [5.319, 1.043, 6.34], [2.759, 3.045, 9.228], [5.46, 7.303, 12.905], [3.134, 1.941, 15.981], [9.29, 6.03, 7.446], [9.034, 8.709, 5.736], [0.013, 8.662, 5.087], [8.076, 6.075, 6.364], [2.578, 8.879, 5.426], [1.52, 6.485, 5.338], [8.101, 0.973, 5.839], [6.291, 9.577, 12.159], [2.269, 9.094, 11.353], [9.262, 7.503, 10.979], [10.211, 7.838, 9.712], [3.565, 8.89, 7.856], [4.25, 2.17, 5.944], [1.865, 0.016, 10.696], [5.721, 3.202, 11.933], [6.934, 5.446, 23.207], [7.8, 4.709, 17.14], [4.222, 5.683, 23.307], [3.663, 8.71, 19.432], [3.269, 0.858, 14.802], [3.349, 9.521, 21.234], [2.132, 1.604, 17.217], [4.338, 1.78, 23.346], [8.246, 0.332, 23.349], [4.68, 7.175, 18.635], [7.713, 4.051, 20.17], [9.131, 8.886, 19.43], [2.216, 9.036, 18.147], [7.003, 7.374, 22.52], [1.44, 3.639, 21.737], [5.3, 7.396, 23.74], [0.02, 3.563, 23.326], [5.079, 3.594, 19.96], [2.776, 6.95, 20.402], [0.885, 0.281, 18.384], [2.297, 0.848, 19.806], [0.878, 7.55, 17.444], [8.229, 1.46, 20.949], [2.359, 6.209, 17.352], [9.596, 9.154, 23.142], [2.449, 3.989, 19.903], [7.938, 6.683, 16.742], [8.222, 7.65, 14.791], [8.546, 2.35, 19.13], [8.062, 8.132, 23.913], [8.349, 6.256, 21.376], [9.212, 5.183, 22.9], [5.729, 2.03, 21.913], [4.24, 6.582, 16.67], [2.752, 2.19, 22.264], [4.932, 5.47, 21.492], [7.711, 10.241, 18.945], [2.368, 5.096, 22.744], [3.017, 0.072, 23.506], [8.521, 9.087, 21.431], [6.424, 3.952, 21.758], [3.86, 5.516, 14.98], [8.103, 7.078, 18.724], [10.123, 9.237, 17.681], [10.295, 6.843, 23.386], [4.211, 9.01, 22.976], [6.131, 3.681, 16.747], [6.332, 8.416, 14.916], [4.669, 3.73, 23.821], [5.53, 0.091, 23.466], [8.057, 3.37, 22.805], [4.812, 10.337, 18.654], [0.036, 7.166, 19.38], [9.164, 5.576, 19.654], [9.944, 1.579, 17.924], [9.423, 1.875, 22.683], [9.88, 3.924, 18.867], [0.244, 0.426, 23.294], [6.318, 10.378, 15.337], [6.406, 10.464, 17.465], [6.866, 0.19, 21.84], [3.947, 5.302, 19.624], [9.966, 6.377, 16.477], [2.915, 7.424, 23.202], [1.725, 0.294, 21.773], [0.084, 10.138, 20.085], [1.332, 6.901, 21.995], [5.837, 8.844, 21.573], [0.327, 2.016, 21.238], [0.084, 5.22, 21.296], [0.874, 8.87, 22.109], [4.313, 8.296, 15.492], [3.752, 9.276, 12.194], [6.994, 2.058, 17.77], [6.145, 6.333, 15.729], [9.048, 2.602, 11.702], [5.688, 1.378, 13.537], [3.815, 2.094, 19.015], [10.098, 6.618, 12.036], [2.718, 9.289, 14.425], [5.476, 4.953, 13.3], [0.311, 3.821, 16.721], [10.343, 7.248, 14.198], [6.811, 8.516, 16.916], [6.075, 3.499, 14.797], [1.178, 8.343, 15.524], [0.199, 3.263, 12.716], [1.223, 5.455, 14.283], [4.674, 4.765, 17.656], [1.149, 4.842, 11.876], [1.414, 8.638, 12.652]]}, "structure_after_r2SCAN": {"cell_angstrom": [10.5, 10.5, 29.0], "elements": "O O O Si O O Si Si O O O O O O Si O O Si Si O O O Si O O Si Si Si Si O O O Si Si O O O O O O O O O Si O Si O O O O O O Si Si Si O Si O Si O Si O O Si O Si Si O O O O O O O Hf Hf O O O Hf O O O Hf O Hf Hf O O O O Hf O Hf O O Hf O Hf O Hf O O Hf O Hf O O O O O O Hf O O O O Hf Hf Hf O O O O O Hf O Hf O O O Hf Hf Hf O O Hf O Hf O O O O O O O O Gd Sr Gd O Gd Gd Sr Gd O O O O O O Gd O", "tags": "0101010001001100011110011111000000101000011100110011001110000000111100112121111221111222211111112111122221221222211122112221111212112112212211211111111111111111111", "positions_angstrom": [[1.491, 1.993, 8.709], [2.561, 3.455, 15.301], [9.067, 2.102, 5.203], [5.292, 8.504, 11.635], [9.126, 8.83, 7.361], [3.277, 4.252, 12.797], [10.117, 4.784, 8.085], [3.852, 3.66, 6.372], [1.049, 8.034, 7.428], [5.23, 8.397, 10.03], [8.272, 7.332, 5.36], [5.706, 0.946, 7.93], [7.006, 2.165, 9.662], [0.264, 10.175, 8.741], [5.2, 6.271, 6.987], [8.322, 10.027, 5.166], [3.523, 3.583, 7.932], [0.856, 0.834, 9.682], [2.846, 4.728, 14.281], [7.914, 4.778, 11.832], [8.044, 0.865, 12.288], [2.605, 4.09, 5.46], [10.39, 8.672, 8.363], [10.229, 1.478, 10.583], [7.973, 6.841, 10.279], [5.777, 3.143, 10.237], [7.853, 10.079, 11.387], [7.869, 5.221, 10.294], [1.323, 4.971, 5.834], [8.034, 4.657, 5.557], [4.728, 7.453, 5.981], [4.507, 6.543, 8.434], [7.152, 0.854, 8.681], [3.943, 8.838, 6.277], [2.72, 7.954, 10.163], [4.949, 4.838, 6.282], [9.402, 4.696, 9.632], [9.481, 3.463, 7.381], [6.614, 1.457, 5.484], [8.233, 0.871, 7.462], [0.058, 4.29, 5.095], [7.531, 10.206, 9.779], [4.706, 2.272, 16.527], [3.968, 7.922, 9.091], [1.112, 4.947, 7.462], [1.286, 8.006, 5.815], [6.453, 4.6, 9.689], [1.985, 4.073, 10.113], [4.82, 10.1, 5.85], [6.773, 6.34, 7.248], [4.248, 2.601, 9.954], [8.954, 8.909, 11.6], [9.26, 3.594, 5.764], [5.319, 1.043, 6.34], [2.768, 3.024, 9.223], [5.624, 7.26, 12.58], [3.316, 2.038, 15.69], [9.29, 6.03, 7.446], [9.034, 8.709, 5.736], [0.013, 8.662, 5.087], [8.076, 6.075, 6.364], [2.578, 8.879, 5.426], [1.52, 6.485, 5.338], [8.101, 0.973, 5.839], [6.455, 9.547, 12.154], [2.411, 9.134, 11.276], [9.346, 7.478, 10.912], [10.304, 7.748, 9.648], [3.565, 8.89, 7.856], [4.25, 2.17, 5.944], [2.015, 0.039, 10.592], [5.914, 3.137, 11.831], [7.021, 5.33, 22.669], [8.1, 4.705, 16.577], [4.309, 5.567, 22.768], [3.951, 8.622, 19.045], [3.541, 1.121, 14.383], [3.449, 9.502, 20.738], [2.395, 1.264, 16.757], [4.426, 1.664, 22.808], [8.333, 0.215, 22.81], [5.078, 7.193, 18.315], [7.986, 3.884, 19.674], [9.426, 8.7, 19.029], [2.49, 8.966, 17.808], [7.091, 7.257, 21.982], [1.527, 3.523, 21.199], [5.388, 7.28, 23.201], [0.107, 3.447, 22.788], [5.384, 3.599, 19.361], [3.005, 6.907, 19.931], [1.097, 0.146, 17.909], [2.357, 0.847, 19.371], [1.246, 7.373, 17.19], [8.29, 1.298, 20.458], [2.906, 6.245, 17.184], [9.684, 9.037, 22.604], [2.696, 3.913, 19.448], [8.205, 6.679, 16.273], [8.517, 7.835, 14.503], [8.977, 2.194, 18.745], [8.15, 8.015, 23.375], [8.436, 6.14, 20.837], [9.299, 5.067, 22.362], [5.816, 1.914, 21.375], [4.756, 6.719, 16.318], [2.84, 2.074, 21.726], [5.02, 5.354, 20.954], [8.017, 9.991, 18.461], [2.455, 4.98, 22.205], [3.104, -0.044, 22.968], [8.608, 8.971, 20.893], [6.511, 3.836, 21.22], [4.098, 5.592, 14.754], [8.392, 6.974, 18.235], [10.424, 9.026, 17.296], [10.382, 6.727, 22.848], [4.299, 8.894, 22.438], [6.457, 3.553, 16.563], [6.609, 8.454, 14.444], [4.756, 3.614, 23.283], [5.617, -0.025, 22.928], [8.144, 3.254, 22.267], [5.086, 10.306, 18.331], [0.312, 7.028, 19.086], [9.333, 5.393, 19.142], [10.16, 1.4, 17.354], [9.511, 1.759, 22.145], [10.11, 3.818, 18.264], [0.332, 0.309, 22.755], [6.647, 10.366, 15.069], [6.686, 10.325, 17.13], [6.953, 0.074, 21.302], [4.11, 5.298, 19.054], [10.241, 6.375, 16.127], [3.002, 7.307, 22.664], [1.813, 0.178, 21.235], [0.24, 10.107, 19.644], [1.419, 6.784, 21.456], [5.924, 8.728, 21.035], [0.263, 2.039, 20.587], [0.18, 5.076, 20.778], [0.961, 8.753, 21.571], [4.602, 8.37, 15.03], [3.908, 9.324, 12.063], [7.334, 1.914, 17.448], [6.484, 6.362, 15.063], [8.945, 2.719, 11.75], [5.809, 1.405, 13.439], [4.062, 1.952, 18.745], [10.196, 6.567, 11.921], [2.91, 9.504, 14.324], [5.783, 5.005, 13.187], [-0.019, 3.695, 15.816], [10.613, 7.397, 14.006], [6.808, 8.318, 16.514], [6.365, 3.436, 14.623], [1.583, 8.252, 15.366], [-0.108, 3.394, 13.106], [1.455, 5.548, 14.117], [5.19, 4.933, 17.212], [1.151, 4.735, 11.974], [1.552, 8.708, 12.56]]}, "run_times": ["melt and quench of 2 cells with the learned potential PET-MAD, 64 runs (163 atoms): 2,127 to 6,183 s each on 4 vCPUs (AMD EPYC, Intel Xeon).", "r²SCAN relaxation in VASP, 128 runs (163 atoms): 764 to 6,133 s each on 16 vCPUs (AMD EPYC, Intel Xeon).", "HSE06 single point in VASP, 4 runs (163 atoms): 1,410 to 1,821 s each on 16 vCPUs (AMD EPYC, Intel Xeon)."]}